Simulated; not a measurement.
{"series": "A monolayer of NbOCl₂", "what_changes": "the strain along y (with x held)", "about": "These values are gathered from the members' own records, and the series may have further members that aren't given here. A pair of members is compared in the methods that have both. The methods disagree on it if two put it in opposite orders, each by more than any stated margin, and it's otherwise too close to tell if one is within that margin. Signs are counted likewise. A percentage is null where the mean size is within the margin. Agreement between methods doesn't show that they're right.", "quantities": [{"quantity": "the size of the polarisation along x, in pC/m", "methods_and_checks": ["Plane-wave PAW DFT in VASP, for free-standing layers with static nuclei, each in its method's own structure. Any values in HSE06 or the RPA are instead single points on the r²SCAN+rVV10 structures. Each layer's type of structure is assumed, and it may never have been made in that form. The layer has metal–oxygen chains along x, which halogens bridge along y, in a rectangular cell of 8 atoms. Its polar shift is the metals' along x, from midway between their oxygens. The pairing is the difference between the long and short metal–metal distances along y. The barrier is the top of the path over the polar form, with that form's lattice held. Polarisations, energies and gaps weren't checked against measurements. r²SCAN+rVV10's polar displacements are 21% off those measured in bulk crystals."], "members": [{"member": "−2% strain", "r²SCAN+rVV10": 148.0, "r²SCAN": 162.0, "PBEsol": 151.0, "LDA": 89.0, "HSE06": 145.0}, {"member": "0% strain", "r²SCAN+rVV10": 144.0, "r²SCAN": 158.0, "PBEsol": 146.0, "LDA": 83.0, "HSE06": 140.0}, {"member": "+2% strain", "r²SCAN+rVV10": 139.0, "r²SCAN": 153.0, "PBEsol": 141.0, "LDA": 75.0, "HSE06": 136.0}, {"member": "+4% strain", "r²SCAN+rVV10": 134.0, "r²SCAN": 148.0, "PBEsol": 135.0, "LDA": 66.0, "HSE06": 131.0}], "agreement": {"margin": 2.0, "all methods": {"on_each_member's_sign": {"agree": 4, "disagree": 0}, "on_each_pair's_order": {"agree": 6, "disagree": 0}}, "r²SCAN against r²SCAN+rVV10": {"on_each_member's_sign": {"agree": 4, "disagree": 0}, "on_each_pair's_order": {"agree": 6, "disagree": 0}, "mean_difference": 14.0, "mean_absolute_difference_as_percent_of_the_mean_size": 9.9, "mean_absolute_difference_in_changes_between_members_as_percent_of_their_mean_size": 0.0}, "PBEsol against r²SCAN+rVV10": {"on_each_member's_sign": {"agree": 4, "disagree": 0}, "on_each_pair's_order": {"agree": 6, "disagree": 0}, "mean_difference": 2.0, "mean_absolute_difference_as_percent_of_the_mean_size": 1.4, "mean_absolute_difference_in_changes_between_members_as_percent_of_their_mean_size": 12.8}, "LDA against r²SCAN+rVV10": {"on_each_member's_sign": {"agree": 4, "disagree": 0}, "on_each_pair's_order": {"agree": 6, "disagree": 0}, "mean_difference": -63.0, "mean_absolute_difference_as_percent_of_the_mean_size": 44.6, "mean_absolute_difference_in_changes_between_members_as_percent_of_their_mean_size": 63.8}, "HSE06 against r²SCAN+rVV10": {"on_each_member's_sign": {"agree": 4, "disagree": 0}, "on_each_pair's_order": {"agree": 6, "disagree": 0}, "mean_difference": -3.25, "mean_absolute_difference_as_percent_of_the_mean_size": 2.3, "mean_absolute_difference_in_changes_between_members_as_percent_of_their_mean_size": 6.4}}}, {"quantity": "the barrier to uniform reversal with the lattice held, in meV per cell", "methods_and_checks": ["Plane-wave PAW DFT in VASP, for free-standing layers with static nuclei, each in its method's own structure. Any values in HSE06 or the RPA are instead single points on the r²SCAN+rVV10 structures. Each layer's type of structure is assumed, and it may never have been made in that form. The layer has metal–oxygen chains along x, which halogens bridge along y, in a rectangular cell of 8 atoms. Its polar shift is the metals' along x, from midway between their oxygens. The pairing is the difference between the long and short metal–metal distances along y. The barrier is the top of the path over the polar form, with that form's lattice held. Polarisations, energies and gaps weren't checked against measurements. r²SCAN+rVV10's polar displacements are 21% off those measured in bulk crystals."], "members": [{"member": "−2% strain", "r²SCAN+rVV10": 22.36, "r²SCAN": 32.41, "PBEsol": 21.57, "LDA": 3.55, "HSE06": 43.72}, {"member": "0% strain", "r²SCAN+rVV10": 20.62, "r²SCAN": 30.43, "PBEsol": 19.62, "LDA": 2.68, "HSE06": 40.82}, {"member": "+2% strain", "r²SCAN+rVV10": 18.91, "r²SCAN": 28.38, "PBEsol": 17.63, "LDA": 1.82, "HSE06": 38.77}, {"member": "+4% strain", "r²SCAN+rVV10": 17.26, "r²SCAN": 26.45, "PBEsol": 15.74, "LDA": 0.62, "HSE06": 36.52}], "agreement": {"margin": 0.5, "all methods": {"on_each_member's_sign": {"agree": 4, "disagree": 0}, "on_each_pair's_order": {"agree": 6, "disagree": 0}}, "r²SCAN against r²SCAN+rVV10": {"on_each_member's_sign": {"agree": 4, "disagree": 0}, "on_each_pair's_order": {"agree": 6, "disagree": 0}, "mean_difference": 9.63, "mean_absolute_difference_as_percent_of_the_mean_size": 48.7, "mean_absolute_difference_in_changes_between_members_as_percent_of_their_mean_size": 17.2}, "PBEsol against r²SCAN+rVV10": {"on_each_member's_sign": {"agree": 4, "disagree": 0}, "on_each_pair's_order": {"agree": 6, "disagree": 0}, "mean_difference": -1.15, "mean_absolute_difference_as_percent_of_the_mean_size": 5.8, "mean_absolute_difference_in_changes_between_members_as_percent_of_their_mean_size": 14.5}, "LDA against r²SCAN+rVV10": {"on_each_member's_sign": {"agree": 4, "disagree": 0}, "on_each_pair's_order": {"agree": 6, "disagree": 0}, "mean_difference": -17.6, "mean_absolute_difference_as_percent_of_the_mean_size": 89.0, "mean_absolute_difference_in_changes_between_members_as_percent_of_their_mean_size": 43.3}, "HSE06 against r²SCAN+rVV10": {"on_each_member's_sign": {"agree": 4, "disagree": 0}, "on_each_pair's_order": {"agree": 6, "disagree": 0}, "mean_difference": 20.2, "mean_absolute_difference_as_percent_of_the_mean_size": 101.9, "mean_absolute_difference_in_changes_between_members_as_percent_of_their_mean_size": 39.0}}}, {"quantity": "the energy with no polar shift over the polar form's, on that form's lattice, in meV per cell", "methods_and_checks": ["Plane-wave PAW DFT in VASP, for free-standing layers with static nuclei, each in its method's own structure. Any values in HSE06 or the RPA are instead single points on the r²SCAN+rVV10 structures. Each layer's type of structure is assumed, and it may never have been made in that form. The layer has metal–oxygen chains along x, which halogens bridge along y, in a rectangular cell of 8 atoms. Its polar shift is the metals' along x, from midway between their oxygens. The pairing is the difference between the long and short metal–metal distances along y. The barrier is the top of the path over the polar form, with that form's lattice held. Polarisations, energies and gaps weren't checked against measurements. r²SCAN+rVV10's polar displacements are 21% off those measured in bulk crystals."], "members": [{"member": "−2% strain", "r²SCAN+rVV10": 39.15, "r²SCAN": 59.16, "PBEsol": 37.27, "LDA": 4.04, "HSE06": 79.53}, {"member": "0% strain", "r²SCAN+rVV10": 36.99, "r²SCAN": 56.48, "PBEsol": 34.93, "LDA": 3.2, "HSE06": 76.54}, {"member": "+2% strain", "r²SCAN+rVV10": 34.6, "r²SCAN": 53.54, "PBEsol": 32.25, "LDA": 2.33, "HSE06": 73.29}, {"member": "+4% strain", "r²SCAN+rVV10": 32.1, "r²SCAN": 50.51, "PBEsol": 29.46, "LDA": 1.5, "HSE06": 69.79}], "agreement": {"margin": 0.5, "all methods": {"on_each_member's_sign": {"agree": 4, "disagree": 0}, "on_each_pair's_order": {"agree": 6, "disagree": 0}}, "r²SCAN against r²SCAN+rVV10": {"on_each_member's_sign": {"agree": 4, "disagree": 0}, "on_each_pair's_order": {"agree": 6, "disagree": 0}, "mean_difference": 19.2, "mean_absolute_difference_as_percent_of_the_mean_size": 53.8, "mean_absolute_difference_in_changes_between_members_as_percent_of_their_mean_size": 22.7}, "PBEsol against r²SCAN+rVV10": {"on_each_member's_sign": {"agree": 4, "disagree": 0}, "on_each_pair's_order": {"agree": 6, "disagree": 0}, "mean_difference": -2.23, "mean_absolute_difference_as_percent_of_the_mean_size": 6.3, "mean_absolute_difference_in_changes_between_members_as_percent_of_their_mean_size": 10.9}, "LDA against r²SCAN+rVV10": {"on_each_member's_sign": {"agree": 4, "disagree": 0}, "on_each_pair's_order": {"agree": 6, "disagree": 0}, "mean_difference": -32.9, "mean_absolute_difference_as_percent_of_the_mean_size": 92.3, "mean_absolute_difference_in_changes_between_members_as_percent_of_their_mean_size": 63.9}, "HSE06 against r²SCAN+rVV10": {"on_each_member's_sign": {"agree": 4, "disagree": 0}, "on_each_pair's_order": {"agree": 6, "disagree": 0}, "mean_difference": 39.1, "mean_absolute_difference_as_percent_of_the_mean_size": 109.4, "mean_absolute_difference_in_changes_between_members_as_percent_of_their_mean_size": 37.9}}}, {"quantity": "the polar shift along x, in Å", "methods_and_checks": ["Plane-wave PAW DFT in VASP, for free-standing layers with static nuclei, each in its method's own structure. Any values in HSE06 or the RPA are instead single points on the r²SCAN+rVV10 structures. Each layer's type of structure is assumed, and it may never have been made in that form. The layer has metal–oxygen chains along x, which halogens bridge along y, in a rectangular cell of 8 atoms. Its polar shift is the metals' along x, from midway between their oxygens. The pairing is the difference between the long and short metal–metal distances along y. The barrier is the top of the path over the polar form, with that form's lattice held. Polarisations, energies and gaps weren't checked against measurements. r²SCAN+rVV10's polar displacements are 21% off those measured in bulk crystals."], "members": [{"member": "−2% strain", "r²SCAN+rVV10": 0.119, "r²SCAN": 0.134, "PBEsol": 0.117, "LDA": 0.064}, {"member": "0% strain", "r²SCAN+rVV10": 0.118, "r²SCAN": 0.133, "PBEsol": 0.115, "LDA": 0.061}, {"member": "+2% strain", "r²SCAN+rVV10": 0.116, "r²SCAN": 0.131, "PBEsol": 0.114, "LDA": 0.056}, {"member": "+4% strain", "r²SCAN+rVV10": 0.114, "r²SCAN": 0.13, "PBEsol": 0.112, "LDA": 0.051}], "agreement": {"margin": 0.01, "all methods": {"on_each_member's_sign": {"agree": 4, "disagree": 0}, "on_each_pair's_order": {"agree": 0, "disagree": 0, "too_close_to_tell": 6}}, "r²SCAN against r²SCAN+rVV10": {"on_each_member's_sign": {"agree": 4, "disagree": 0}, "on_each_pair's_order": {"agree": 0, "disagree": 0, "too_close_to_tell": 6}, "mean_difference": 0.0153, "mean_absolute_difference_as_percent_of_the_mean_size": 13.1, "mean_absolute_difference_in_changes_between_members_as_percent_of_their_mean_size": null}, "PBEsol against r²SCAN+rVV10": {"on_each_member's_sign": {"agree": 4, "disagree": 0}, "on_each_pair's_order": {"agree": 0, "disagree": 0, "too_close_to_tell": 6}, "mean_difference": -0.00225, "mean_absolute_difference_as_percent_of_the_mean_size": 1.9, "mean_absolute_difference_in_changes_between_members_as_percent_of_their_mean_size": null}, "LDA against r²SCAN+rVV10": {"on_each_member's_sign": {"agree": 4, "disagree": 0}, "on_each_pair's_order": {"agree": 0, "disagree": 0, "too_close_to_tell": 6}, "mean_difference": -0.0587, "mean_absolute_difference_as_percent_of_the_mean_size": 50.3, "mean_absolute_difference_in_changes_between_members_as_percent_of_their_mean_size": null}}}, {"quantity": "the gap, in eV", "methods_and_checks": ["Plane-wave PAW DFT in VASP, for free-standing layers with static nuclei, each in its method's own structure. Any values in HSE06 or the RPA are instead single points on the r²SCAN+rVV10 structures. Each layer's type of structure is assumed, and it may never have been made in that form. The layer has metal–oxygen chains along x, which halogens bridge along y, in a rectangular cell of 8 atoms. Its polar shift is the metals' along x, from midway between their oxygens. The pairing is the difference between the long and short metal–metal distances along y. The barrier is the top of the path over the polar form, with that form's lattice held. Polarisations, energies and gaps weren't checked against measurements. r²SCAN+rVV10's polar displacements are 21% off those measured in bulk crystals."], "members": [{"member": "−2% strain", "r²SCAN+rVV10": 1.08, "r²SCAN": 1.126, "PBEsol": 0.725, "PBEsol with spin–orbit coupling": 0.724, "LDA": 0.595, "HSE06": 1.836}, {"member": "0% strain", "r²SCAN+rVV10": 1.112, "r²SCAN": 1.138, "PBEsol": 0.771, "PBEsol with spin–orbit coupling": 0.77, "LDA": 0.642, "HSE06": 1.872}, {"member": "+2% strain", "r²SCAN+rVV10": 1.024, "r²SCAN": 1.047, "PBEsol": 0.744, "PBEsol with spin–orbit coupling": 0.742, "LDA": 0.631, "HSE06": 1.779}, {"member": "+4% strain", "r²SCAN+rVV10": 0.945, "r²SCAN": 0.971, "PBEsol": 0.662, "PBEsol with spin–orbit coupling": 0.659, "LDA": 0.536, "HSE06": 1.689}], "agreement": {"margin": 0.02, "all methods": {"on_each_member's_sign": {"agree": 4, "disagree": 0}, "on_each_pair's_order": {"agree": 3, "disagree": 1, "too_close_to_tell": 2}}, "r²SCAN against r²SCAN+rVV10": {"on_each_member's_sign": {"agree": 4, "disagree": 0}, "on_each_pair's_order": {"agree": 5, "disagree": 0, "too_close_to_tell": 1}, "mean_difference": 0.0302, "mean_absolute_difference_as_percent_of_the_mean_size": 2.9, "mean_absolute_difference_in_changes_between_members_as_percent_of_their_mean_size": 12.4}, "PBEsol against r²SCAN+rVV10": {"on_each_member's_sign": {"agree": 4, "disagree": 0}, "on_each_pair's_order": {"agree": 5, "disagree": 0, "too_close_to_tell": 1}, "mean_difference": -0.315, "mean_absolute_difference_as_percent_of_the_mean_size": 30.3, "mean_absolute_difference_in_changes_between_members_as_percent_of_their_mean_size": 50.8}, "PBEsol with spin–orbit coupling against r²SCAN+rVV10": {"on_each_member's_sign": {"agree": 4, "disagree": 0}, "on_each_pair's_order": {"agree": 5, "disagree": 0, "too_close_to_tell": 1}, "mean_difference": -0.317, "mean_absolute_difference_as_percent_of_the_mean_size": 30.4, "mean_absolute_difference_in_changes_between_members_as_percent_of_their_mean_size": 49.9}, "LDA against r²SCAN+rVV10": {"on_each_member's_sign": {"agree": 4, "disagree": 0}, "on_each_pair's_order": {"agree": 4, "disagree": 1, "too_close_to_tell": 1}, "mean_difference": -0.439, "mean_absolute_difference_as_percent_of_the_mean_size": 42.2, "mean_absolute_difference_in_changes_between_members_as_percent_of_their_mean_size": 60.5}, "HSE06 against r²SCAN+rVV10": {"on_each_member's_sign": {"agree": 4, "disagree": 0}, "on_each_pair's_order": {"agree": 6, "disagree": 0}, "mean_difference": 0.754, "mean_absolute_difference_as_percent_of_the_mean_size": 72.5, "mean_absolute_difference_in_changes_between_members_as_percent_of_their_mean_size": 8.8}}}]}